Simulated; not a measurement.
{"formula": "Ba2AlMoO6", "space_group": "I4/mmm", "property": "infrared spectrum", "method": {"name": "r²SCAN+U (U = 2.7 eV on Mo), from the harmonic vibrations at Γ and the Born charges, with those charges from Berry phases, and with the electronic permittivity in HSE06", "program": "dft", "known_error": "In our tests of r²SCAN on 200 measured infrared and Raman lines of 41 crystals, half of the frequencies were within 1.6% and nine in ten within 7%, soft ones worst, but no intensity was compared with a measurement; none of those tests was on a magnet."}, "notes": ["In our tests HSE06's electronic permittivity was 5% below the measured one in MnO, and 7 to 25% below PBEsol+U's in four oxides.", "By symmetry, the optical modes are 2A1g + 2B1g + B2g + 3Eg, seen in Raman spectra alone; 4A2u + 5Eu, seen in infrared spectra alone; and A2g + B1u, seen in neither.", "Only a few kinds of bond are examined in naming a mode's motion, so it may also stretch others.", "The magnetic order has less symmetry than the atoms, and the modes are averaged over its domains, so any splitting that it causes is left out.", "The lines are at their harmonic, transverse frequencies. Stability away from Γ wasn't calculated. Intensities are areas, averaged over directions and for a mole of the formula as it's written. A relative one has the largest as 100, and is null where symmetry forbids the line. Brackets give the direction of the field that is absorbed. Only the main shares of the kinetic energy are given.", "The remaining notes are on the crystal's structure and ground state.", "The gap in r²SCAN+U may be too narrow, but a U on Mo or W can also open a gap in a crystal that is really a metal.", "r²SCAN+U can choose the wrong magnetic order, or give one to a crystal that really has none.", "A U can give moments to a compound with one d electron that really has none, as it does the metal SrVO₃, and VO₂, whose ions really pair."], "structure": {"cell": {"a": 5.653, "c": 7.846}, "sites": [["Ba", "4d", 0, 0.5, 0.25], ["Al", "2a", 0, 0, 0], ["Mo", "2b", 0, 0, 0.5], ["O", "4e", 0, 0, 0.2555], ["O", "8h", 0.2443, 0.2443, 0]], "relaxed_in": "r²SCAN+U (U = 2.7 eV on Mo)", "starting_structure": "a calculated one from the Alexandria database"}, "values": {"infrared_active_lines": 9, "strongest_line_cm-1": 278, "its_intensity_km_per_mol": 5884, "total_intensity_km_per_mol": 12202, "highest_polar_longitudinal_frequency_cm-1": 723, "lines": [{"frequency_cm-1": 139, "symmetry": "Eg", "relative_intensity": null, "raman_active": true, "kinetic_energy": "Ba 100%"}, {"frequency_cm-1": 139, "symmetry": "B1g", "relative_intensity": null, "raman_active": true, "kinetic_energy": "Ba 100%"}, {"frequency_cm-1": 170, "symmetry": "A2u (∥ c)", "relative_intensity": 6, "raman_active": false, "kinetic_energy": "Ba 44%, Mo 27%, O 26%"}, {"frequency_cm-1": 182, "symmetry": "Eu (⊥ c)", "relative_intensity": 8, "raman_active": false, "kinetic_energy": "Ba 44%, Mo 28%, O 23%"}, {"frequency_cm-1": 206, "symmetry": "A2g", "relative_intensity": null, "raman_active": false, "kinetic_energy": "O 100%"}, {"frequency_cm-1": 209, "symmetry": "Eg", "relative_intensity": null, "raman_active": true, "kinetic_energy": "O 100%"}, {"frequency_cm-1": 253, "symmetry": "A2u (∥ c)", "relative_intensity": 57, "raman_active": false, "kinetic_energy": "Al 60%, O 34%", "motion": "stretches Al–O"}, {"frequency_cm-1": 278, "symmetry": "Eu (⊥ c)", "relative_intensity": 100, "raman_active": false, "kinetic_energy": "O 60%, Al 21%, Mo 19%", "motion": "stretches Al–O and Mo–O"}, {"frequency_cm-1": 312, "symmetry": "B1u", "relative_intensity": null, "raman_active": false, "kinetic_energy": "O 100%"}, {"frequency_cm-1": 333, "symmetry": "Eu (⊥ c)", "relative_intensity": 13, "raman_active": false, "kinetic_energy": "O 94%"}, {"frequency_cm-1": 361, "symmetry": "A2u (∥ c)", "relative_intensity": 4, "raman_active": false, "kinetic_energy": "O 39%, Mo 39%, Al 22%"}, {"frequency_cm-1": 373, "symmetry": "Eu (⊥ c)", "relative_intensity": 2, "raman_active": false, "kinetic_energy": "Al 62%, Mo 28%", "motion": "stretches Al–O"}, {"frequency_cm-1": 406, "symmetry": "B1g", "relative_intensity": null, "raman_active": true, "kinetic_energy": "O 100%"}, {"frequency_cm-1": 406, "symmetry": "Eg", "relative_intensity": null, "raman_active": true, "kinetic_energy": "O 100%"}, {"frequency_cm-1": 447, "symmetry": "B2g", "relative_intensity": null, "raman_active": true, "kinetic_energy": "O 100%", "motion": "stretches Mo–O and Al–O"}, {"frequency_cm-1": 459, "symmetry": "A1g", "relative_intensity": null, "raman_active": true, "kinetic_energy": "O 100%", "motion": "stretches Mo–O and Al–O"}, {"frequency_cm-1": 535, "symmetry": "Eu (⊥ c)", "relative_intensity": 8, "raman_active": false, "kinetic_energy": "O 94%", "motion": "stretches Mo–O"}, {"frequency_cm-1": 599, "symmetry": "A2u (∥ c)", "relative_intensity": 9, "raman_active": false, "kinetic_energy": "O 81%", "motion": "stretches Mo–O"}, {"frequency_cm-1": 762, "symmetry": "A1g", "relative_intensity": null, "raman_active": true, "kinetic_energy": "O 100%", "motion": "stretches Mo–O and Al–O"}]}, "ground_state": {"method": "r²SCAN+U", "program": "dft", "energy_above_hull_meV_per_atom": 59, "magnetic_order": "antiferromagnetic"}, "notes_on_the_results": {"notes": ["The Born charges, as means over directions and each element's atoms, are 2.81 for Ba, 4.43 for Al, 5.91 for Mo and −2.66 for O. A line's dipole needn't follow from the mean Born charges, since their principal values run from −4.16 to −1.95 for O."]}, "run_times": {"this_property": ["r²SCAN+U finite-difference Γ-point phonons with their ground state (20 atoms, 96 k-points, spin-polarised): 6.2 min on 16 vCPUs (Intel Xeon).", "r²SCAN+U single point with Berry-phase polarisation, 16 runs (20 atoms, 245 k-points, spin-polarised): 17 s to 2.9 min each on 16 vCPUs, summing to 18 min.", "HSE06 single point (20 atoms, 32 k-points, spin-polarised): 3.3 min on 16 vCPUs (Intel Xeon).", "HSE06 DFPT permittivity and Born charges with their ground state (20 atoms, 32 k-points, further k-points of its own for the field's response, spin-polarised): 3.8 min on 32 vCPUs (Intel Xeon).", "Together these used 9.3 vCPU-hours."]}}